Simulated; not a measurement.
{"formula": "Sc12Co5Zn", "space_group": "Immm", "property": "relaxed structure and formation energy", "method": {"name": "r²SCAN", "program": "dft", "known_error": "On magnetic metals in our tests, it missed measured formation enthalpies by 0.08 eV per atom and volumes by 2% on average. Its competing phases and elements may have used any of our builds. Put on one zero, their energies agreed within 0.13 meV per atom in nine of ten, but about one magnetic run in fifty ended in another state."}, "notes": ["A learned potential took the relaxation's first steps, and DFT finished it. No distortion of lower symmetry was looked for, except any that an order of spins or orbitals brings, so the crystal may be unstable against one.", "The hull is built from a list of measured and predicted phases of these elements, in the same method. Most of those were relaxed by a learned potential and then loosely by DFT, which in a few left the potential's cell as it was.", "In our tests the cohesive energies of 22 transition metals missed by 0.4 eV per atom on average, and a compound carries its elements' errors in proportion.", "The states at the Fermi level are averaged over about 0.1 eV.", "A label such as Sc1 counts that element's sites, in the structure's order.", "The formation energy is relative to hcp Sc (ferromagnetic in r²SCAN, unlike the real metal; the moments lower that metal by about 40 meV per Sc atom), ferromagnetic fcc Co (lower in r²SCAN than its usual form) and hcp Zn.", "Our list of phases has no other structure of this formula, so none was compared.", "r²SCAN puts the magnetic metals Cr, Fe and Co too low in energy beside many of their compounds, so one that has been made can seem unstable, most of all where that element is among its competing phases. In our tests, the formation energies of CoSb, Co₂P, Zr₂Co, HfCo₂, FeGe, FeSi and Cr₃Si lay about 0.1 to 0.2 eV per atom above measured ones, but those of Pt's alloys with Cr or Fe (CrPt₃, FePt, FePt₃ and Fe₃Pt) lay about as far below.", "r²SCAN can give a metal moments that are too large, or that the real one lacks, and can choose the wrong order."], "structure": {"cell": {"a": 8.689, "b": 8.613, "c": 9.148}, "sites": [["Sc", "8l", 0, 0.3074, 0.3249], ["Sc", "8m", 0.1905, 0, 0.2334], ["Sc", "8n", 0.1795, 0.2748, 0], ["Co", "2a", 0, 0, 0], ["Co", "4e", 0.3432, 0, 0], ["Co", "4j", 0.5, 0, 0.3806], ["Zn", "2c", 0.5, 0.5, 0]], "relaxed_in": "r²SCAN", "before_relaxation": {"source": "a calculated one from the Alexandria database", "space_group": "Immm", "cell": {"a": 8.612, "b": 8.66, "c": 9.184}, "sites": [["Sc", "8l", 0, 0.3049, 0.3234], ["Sc", "8m", 0.191, 0, 0.2318], ["Sc", "8n", 0.1801, 0.2739, 0], ["Co", "2a", 0, 0, 0], ["Co", "4e", 0.3456, 0, 0], ["Co", "4j", 0.5, 0, 0.379], ["Zn", "2c", 0.5, 0.5, 0]]}}, "values": {"formation_energy_eV_per_atom": -0.185, "energy_above_hull_meV_per_atom": 31, "cohesive_energy_eV_per_atom": 4.26, "band_gap_eV": 0.0, "states_at_fermi_level_per_eV_per_atom": 0.81, "unenhanced_sommerfeld_coefficient_mJ_per_K2_per_mol_of_atoms": 1.91, "density_g_per_cm3": 4.36, "volume_Å3_per_atom": 19.01, "magnetic_order": "antiferromagnetic", "kind_of_order_is_decided_in_this_method": true, "net_moment_μB_per_formula_unit": 0.0, "dimensions_of_bonding": 3, "is_polar": false, "nearest_neighbours_Å": {"Co–Co": 2.18, "Sc–Co": 2.51, "Sc–Zn": 2.95}, "neighbours": {"Sc1": "3 Co (1 at 2.51 and 2 at 2.68 Å), 1 Zn at 3.09 Å and 10 Sc at 3.20 to 3.37 Å", "Sc2": "3 Co (1 at 2.51, 1 at 2.70 and 1 at 3.01 Å), 1 Zn at 2.95 Å and 9 Sc at 3.19 to 3.31 Å", "Sc3": "4 Co (2 at 2.72, 1 at 2.76 and 1 at 2.83 Å), 9 Sc at 3.12 to 3.37 Å and 1 Zn at 3.39 Å", "Co1": "8 Sc (4 at 2.70 and 4 at 2.83 Å) and 2 Co at 2.98 Å", "Co2": "8 Sc (2 at 2.51, 4 at 2.68 and 2 at 2.76 Å) and 2 Co at 2.73 and 2.98 Å", "Co3": "1 Co at 2.18 Å and 8 Sc (2 at 2.51, 4 at 2.72 and 2 at 3.01 Å)", "Zn": "12 Sc (4 at 2.95, 4 at 3.09 and 4 at 3.39 Å) [icosahedron]"}, "lowest_mixture_of_other_formulas": [{"formula": "ScCo", "space_group": "Pm-3m", "share_of_atoms": 0.333, "formation_energy_eV_per_atom": -0.295, "structure_is_from": "the Materials Project"}, {"formula": "Sc3Co2Zn", "space_group": "P4/mmm", "share_of_atoms": 0.333, "formation_energy_eV_per_atom": -0.353, "structure_is_from": "OQMD"}, {"formula": "Sc", "share_of_atoms": 0.333}], "energy_above_that_mixture_meV_per_atom": 31}, "notes_on_the_results": {"notes": ["The relaxed crystal is itself among the listed phases, one from Alexandria."]}, "run_times": {"relaxation_and_ground_state": ["The learned potential PET-OMat, first guess at the structure, which DFT may not use (18 atoms): 13 s on 4 vCPUs (AMD EPYC).", "r²SCAN single point (18 atoms, 3×3×3 k-mesh, spin-polarised): 6.8 min on 4 vCPUs (AMD EPYC).", "r²SCAN relaxation (18 atoms, 108 k-points, spin-polarised, 5 steps): 46 s on 16 vCPUs (AMD EPYC).", "r²SCAN single point (18 atoms, 5×5×5 k-mesh, light settings): 18 s on 4 vCPUs (AMD EPYC).", "r²SCAN single point, 15 runs (spin-polarised): from 21 s (18 atoms, 5×5×5 k-mesh, light settings) to 4.4 min (36 atoms, 96 k-points, light settings) on 16 vCPUs (AMD EPYC), summing to 22 min.", "r²SCAN single point with band energies (36 atoms, 128 k-points, bands at 92 k-points, spin-polarised): 3.7 min on 16 vCPUs (AMD EPYC).", "Together these used 7.5 vCPU-hours."]}}